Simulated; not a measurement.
{"title": "A matched pair for the selective deposition of Mo: Mo(CO)₆, with SiMe₂(NMe₂)₂ as the inhibitor, on TiN(100) and on SiO₂", "precursor": "Mo(CO)₆ [hexacarbonylmolybdenum]", "inhibitor": "SiMe₂(NMe₂)₂ [bis(dimethylamino)dimethylsilane]", "co-reactant": "H₂ [hydrogen]", "series": ["Selective deposition: each precursor, after SiMe₂(NMe₂)₂ [bis(dimethylamino)dimethylsilane], on two surfaces. The first is bare TiN(100), and the second is amorphous SiO₂ with 4.1 OH per nm²", "Selective deposition: Mo(CO)₆ [hexacarbonylmolybdenum], after each inhibitor, on two surfaces. The first is bare TiN(100), and the second is amorphous SiO₂ with 4.1 OH per nm²"], "method": "Plane-wave PAW DFT, on periodic slabs. Learned potentials quenched any glass and proposed the poses and paths, and r²SCAN+rVV10 refined the lowest, so it gives the structures, bond lengths and charges. The other functionals' energies are single points on those structures, with hybrids only where the slab has a gap. A lower pose or path may exist, and only a few sorts of first reaction were searched. On a layer those were up to three sorts at what is left of the surface, and one attack on the inhibitor.", "known_errors": "Such calculations failed our test of whether they predict a measured selectivity. A kinetic rule, which we fixed beforehand, turned their energies into a call of growth on one surface, on the other, or with no selectivity. It was right for 22 of 50 published cases (44%), where always saying “no selectivity” is right for 25. Of the 25 selective cases it got 6 and had 3 backwards, and it called 9 of the other 25 selective. Where all the functionals agreed it was right for 19 of 38. On 24 further cases it got 11, as does that same guess. This tests the slabs, the energies and that rule together, and says nothing of any one energy's accuracy. The simpler comparisons of rates that are given here weren't tested themselves, and neither they nor the methods' agreement should be read as a forecast of whether or where a film grows. Each surface is one small, ideal patch, which is taken to stay as it is. A rate is that of the most reactive site that was found, however scarce, so a face with few such sites can seem as reactive as one with many. Steps, grain boundaries, dirt, later reactions, the precursor's decomposition in the gas and the growth of nuclei are left out, so a ratio of first steps' rates isn't a film's selectivity. This method's transition states missed our check against measurements: r²SCAN+rVV10 put 18 of 19, mostly of small molecules on silicon and metals, lower against the gas than experiments do, and was off by 0.38 eV on average (76% of their mean size, or 3.7 decades in a rate at 250 °C), and rev-vdW-DF2 by 0.30 eV (59%). A second check judged r²SCAN+rVV10's mean errors by pass marks that we fixed beforehand. Its measurements are mostly of small molecules, and its desorptions mostly of weakly bound ones, near 200 K. The 55 free-energy barriers to desorption from metals were 22% off, mostly too high, which passes, but is no better than guessing one value for all (rev-vdW-DF2 was 30% off, mostly too low, and misses). Without Au and Ag r²SCAN+rVV10's error is 32%, which would miss. The 31 on bare oxides and graphite were 18% off, which passes (rev-vdW-DF2 was 29% off, and misses). The 20 prefactors of desorption were 1.5 decades off, mostly too high, which only just passes, but is no better than guessing one value for all. The 16 free-energy barriers to a first reaction on metals were 26% off, mostly too low, which misses (rev-vdW-DF2 was 26% off, mostly too low, and misses). The 14 free-energy barriers to a layer's decomposition on metals were 51% off, mostly too high, which misses, and is no better than guessing one value for all (rev-vdW-DF2 was 50% off, and misses). The worst was four times too high, in a perfect layer that left its fragments no free site, and 3 more layers gave no value. The 10 chances that a precursor reacts at a collision were 4.2 decades off, too high in 8, which misses, and is no better than guessing one value for all (rev-vdW-DF2 was 4.0 decades off, too high in 8, and misses). About half of those references are our estimates from the dose that saturates a face, whereas the calculation is for its best site. The 12 chances that H₂ or CH₄ reacts at a collision with a metal were 1.6 decades off, too high in 12, which passes (rev-vdW-DF2 was 1.0 decades off, too high in 10, and passes). The 43 full layers' densities were 27% off, which misses. On metals the outcome was right for 42 of 43 molecules that react on heating, and 18 of 27 that leave whole, which misses. Another 5 of its slowest cases hadn't ended. No rate was checked for a precursor of Mo, Ru or Hf, on a native oxide, or for any precursor on a layer. The SiO₂ slab isn't in its lowest form. The values here count from the slab as it was prepared, unless they say otherwise.", "definitions": "Energies are electronic ones, in eV, with no zero-point term. A binding energy, a top and a reaction energy count from the surface and the molecule apart, and are negative where they lie lower. A reaction's top is its highest saddle, or what stands in for one, and its products may lie higher still. Its barrier is that top above the whole molecule's bound state, as it's given. No barrier was searched between that state and the gas or a path's start, so the desorption barrier is taken as the binding's size. A reaction's values are those of the site where its path was followed, and its product may lie lower at another. A table of the fastest reaction's rates takes each method's own fastest at each temperature. But on a layer each reaction's way in from the gas was followed too, and gives the top where it's the harder step. A layer's loss counts from the intact layer, with any co-reactant apart. It's that of one of the better-held molecules, so a weaker one may go sooner, and the last ones later. A method that has no value for it is given r²SCAN+rVV10's in the fates. Those and the uptakes are a freshly dosed layer's, before any co-reactant. A star marks what is bound to the surface, and ·H a molecule or ligand that has taken up a hydrogen.", "rates": {"about": "Rates are by transition-state theory, from each named method's energies on r²SCAN+rVV10's structures, with a value for each temperature. The spread is the range of the methods' logarithms. rev-vdW-DF2 and optB88-vdW are close kin, so their agreement shows little. Gases are ideal, with their translation, rigid rotation, symmetry number and spin. Calculated vibrations are r²SCAN+rVV10's harmonic ones, of the whole molecule and of the surface's light atoms that it engages. A small imaginary one counts as real, and any under 50 cm⁻¹ is raised to that. Vibrations from the clean face are r²SCAN+rVV10's harmonic ones for the same sort of state without the inhibitor, so they leave out any entropy that crowding takes. Estimated vibrations come from a rule of ours, which turns a gas's rigid motions into soft vibrations and is fitted to calculated ones, so their prefactors are only typical ones. On 919 calculated states, most of them outside that fit, it misses the free energy's thermal part by 12% on average (about 13-fold in a rate at 280 °C), and by far more with bulky ligands, so it's shifted to match a like calculated state where there is one. For a bulky precursor that is bonded or reacting on an insulator's layer, that shift instead comes from fits of ours to how tightly its structure is held, made on about 4,000 calculated states. With each face left out in turn, they miss those states' thermal part by 5% on average (about threefold in a rate at 250 °C). They're less sure in the most crowded states, and at a top that is no saddle. On a conductor's layer the same fits are used, and are less sure, since they were made on insulators. They're corrected there by half of their mean miss on the clean face, for that precursor or else for others. Every site is taken to cover 0.2 nm², to match the calculated one, to ignore its neighbours and to trap each molecule that strikes it while it's empty. Desorption follows from that by detailed balance. “At once” marks a constant over kT/h, about 10¹³ s⁻¹, where this theory fails and no spread is given. A reaction's rate is how fast an unreacted site is converted for good, if that were its only reaction. A product can fall back until its by-product leaves, or until a further step uses it up, which is assumed to take a second. Only the time that a site spends unreacted is counted, so a rate can exceed that step's. A layer's group that leaves as a molecule counts as lost only once it's in the gas. An H atom that splits off an arriving molecule on a metal is assumed not to return. The rate includes the wait for a molecule, so it can't exceed the collisions, and methods that all reach that limit may still differ on the barrier. Tunnelling, other conformers and a weakly bound molecule's free gliding are left out, so the spread isn't the whole error. These are single steps on an ideal face, and not rates of growth.", "celsius": [150, 250, 350], "pressures_Pa": {"precursor": 10, "inhibitor": 100, "co-reactant": 100}}, "surfaces": {"TiN(100)": {"is": "bare TiN(100)", "work_function_eV": {"r²SCAN+rVV10": 2.79}}, "SiO₂": {"is": "amorphous SiO₂ with 4.1 OH per nm²", "note": "This is one patch of 1.5 nm² of one glass, whose sites differ from each other and from other patches'. It has strained small rings, and hollows about 5 Å deep.", "slab's_band_edges_from_the_vacuum_eV": {"r²SCAN+rVV10": {"highest_filled": -8.15, "lowest_empty": -1.93}, "HSE06-D3(BJ)": {"highest_filled": -9.09, "lowest_empty": -1.75}}}}, "precursor_on_the_clean_surfaces": {"TiN(100)": {"whole_molecule": {"held_by": "2 bonds between its C and the face's Ti and 4 bonds between its O and the face's Ti", "shortest_distances_Å": {"its C to the face's Ti": 2.12, "its O to the face's Ti": 2.11}, "its_most_stretched_bond": "Mo–C, by 9%", "bader_charge_of_the_bound_molecule_e": -1.31, "binding_energy_eV": {"r²SCAN+rVV10": -1.66, "rev-vdW-DF2": -1.1, "optB88-vdW": -1.33, "spread": "0.56 eV (34%)"}, "vibrations": "calculated", "desorption": {"log10_prefactor_per_second_at_250_C": 19.5, "log10_rate_constant_per_second": {"r²SCAN+rVV10": [0.3, 4.0, 6.5], "rev-vdW-DF2": [7.0, 9.4], "optB88-vdW": [4.2, 7.2, 9.1]}}}, "fastest_reaction_by_r²SCAN+rVV10_at_250_C": {"equation": "Mo(CO)₆ → Mo(CO)₅* + CO* (one of its paths)", "doubts": ["Some of these results are doubtful; see the notes after them."], "sort": "scission of its Mo–CO bond", "lengths_at_its_top_Å": {"Mo–C, parting": 2.5}, "bader_charge_of_the_gas's_atoms_at_its_end_e": -1.59, "reaction_energy_eV": {"r²SCAN+rVV10": -2.49, "rev-vdW-DF2": -1.81, "optB88-vdW": -2.11, "spread": "0.68 eV (27%)"}, "vibrations": "calculated", "log10_prefactor_per_second_at_250_C": 13.7, "notes_on_the_results": {"doubts": ["Its saddle is DFT's version of a proposed path's top, and wasn't joined to the reactants and the product, so a higher one may lie on the way.", "Its reaction energy is that of a lower form of the product, to which no way was calculated."]}}, "other_reactions": [{"equation": "Mo(CO)₆ → MoC₆O₆*, with new covalent bonds", "no_result": "DFT followed it, but its top, its product or its rate was unsound, so its values are left out. As calculated it wasn't clearly faster than those that are given, though it might be."}, {"equation": "Mo(CO)₆ → Mo(CO)₅* + CO* (one of its paths)", "doubts": ["Some of these results are doubtful; see the notes after them."], "r²SCAN+rVV10": {"reaction_energy_eV": -2.49}, "notes_on_the_results": {"doubts": ["Its saddle is very loose, or another motion's.", "Its reaction energy is that of a lower form of the product, to which no way was calculated."]}}]}, "SiO₂": {"cell": "1.45 nm², 101 atoms before the gas, 1×1 k-points and 540 eV", "whole_molecule": {"held_by": "2 hydrogen bonds between its O and the face's H", "shortest_distances_Å": {"its O to the face's H": 1.9}, "bader_charge_of_the_bound_molecule_e": 0.0, "binding_energy_eV": {"r²SCAN+rVV10": -0.76, "rev-vdW-DF2": -0.64, "optB88-vdW": -0.95, "HSE06-D3(BJ)": -0.89, "ωB97M-V": -0.78, "spread": "0.31 eV (41%)"}, "vibrations": "calculated", "desorption": {"log10_prefactor_per_second_at_250_C": 17.6, "log10_rate_constant_per_second": {"r²SCAN+rVV10": [9.9, 11.4, 12.3], "rev-vdW-DF2": [11.3, 12.5, "at once"], "optB88-vdW": [7.5, 9.5, 10.8], "HSE06-D3(BJ)": [8.3, 10.1, 11.3], "ωB97M-V": [9.6, 11.1, 12.2], "spread": [3.8, 3.0, null]}}}, "fastest_reaction_by_r²SCAN+rVV10_at_250_C": {"equation": "Mo(CO)₆ → Mo(CO)₅* + CO", "sort": "loss of its CO to the gas", "lengths_at_its_top_Å": {"Mo–C, parting": 3.02, "Mo–O, forming": 2.88}, "reaction_energy_with_the_by_product_in_the_gas_eV": {"r²SCAN+rVV10": 0.25, "rev-vdW-DF2": 0.41, "optB88-vdW": 0.06, "HSE06-D3(BJ)": 0.16, "ωB97M-V": 0.05, "spread": "0.36 eV (144%)"}, "desorption_barrier_of_the_by_product_eV": {"r²SCAN+rVV10": 0.11, "rev-vdW-DF2": 0.09, "optB88-vdW": 0.14, "HSE06-D3(BJ)": 0.12, "ωB97M-V": 0.11, "spread": "0.05 eV (45%)"}, "vibrations": "calculated", "log10_prefactor_per_second_at_250_C": 13.3}}}, "inhibitor_on_the_clean_surfaces": {"TiN(100)": {"whole_molecule": {"held_by": "2 bonds between its N and the face's Ti", "shortest_distances_Å": {"its N to the face's Ti": 2.5}, "its_most_stretched_bond": "Si–N, by 4%", "bader_charge_of_the_bound_molecule_e": -0.07, "binding_energy_eV": {"r²SCAN+rVV10": -1.43, "rev-vdW-DF2": -1.17, "optB88-vdW": -1.4, "spread": "0.26 eV (18%)"}, "vibrations": "calculated", "desorption": {"log10_prefactor_per_second_at_250_C": 20.5, "log10_rate_constant_per_second": {"r²SCAN+rVV10": [4.8, 7.8, 9.8], "rev-vdW-DF2": [7.9, 10.3, 11.9], "optB88-vdW": [5.2, 8.2, 10.1], "spread": [3.1, 2.5, 2.1]}}}, "fastest_reaction_by_r²SCAN+rVV10_at_250_C": {"equation": "SiMe₂(NMe₂)₂ → SiMe₂(NMe₂)* + NMe₂*", "doubts": ["Some of these results are doubtful; see the notes after them."], "sort": "scission of its Si–NMe₂ bond", "lengths_at_its_top_Å": {"Si–N, parting": 2.28}, "bader_charge_of_the_gas's_atoms_at_its_end_e": 0.17, "reaction_energy_eV": {"r²SCAN+rVV10": -1.52, "rev-vdW-DF2": -1.19, "optB88-vdW": -1.42, "spread": "0.33 eV (22%)"}, "vibrations": "calculated", "log10_prefactor_per_second_at_250_C": 11.1, "notes_on_the_results": {"doubts": ["Its reaction energy is that of a lower form of the product, to which no way was calculated."]}}, "other_reactions": [{"equation": "SiMe₂(NMe₂)₂ → C₆H₁₇N₂Si* + H*, by C–H scission, with the H going to the face's N", "r²SCAN+rVV10": {"reaction_energy_eV": -0.26}, "notes_on_the_results": {"doubts": ["At 250 °C its product mostly falls back."]}}, {"equation": "SiMe₂(NMe₂)₂ → C₆H₁₇N₂Si* + H*, by C–H scission, on the face's metal atoms", "r²SCAN+rVV10": {"reaction_energy_eV": -1.25}}]}, "SiO₂": {"cell": "1.45 nm², 101 atoms before the gas, 1×1 k-points and 540 eV", "whole_molecule": {"held_by": "2 hydrogen bonds between its N and the face's H", "shortest_distances_Å": {"its N to the face's H": 1.6}, "bader_charge_of_the_bound_molecule_e": 0.17, "binding_energy_eV": {"r²SCAN+rVV10": -1.3, "rev-vdW-DF2": -1.23, "optB88-vdW": -1.45, "HSE06-D3(BJ)": -1.28, "ωB97M-V": -1.21, "spread": "0.24 eV (18%)"}, "vibrations": "calculated", "desorption": {"log10_prefactor_per_second_at_250_C": 20.2, "log10_rate_constant_per_second": {"r²SCAN+rVV10": [5.7, 8.5, 10.3], "rev-vdW-DF2": [6.5, 9.1, 10.9], "optB88-vdW": [3.9, 7.0, 9.1], "HSE06-D3(BJ)": [5.9, 8.6, 10.4], "ωB97M-V": [6.7, 9.3]}}}, "fastest_reaction_by_r²SCAN+rVV10_at_250_C": {"equation": "O–H* + SiMe₂(NMe₂)₂ → O–SiMe₂(NMe₂)* + HNMe₂", "sort": "exchange of its NMe₂ with the face's O–H", "lengths_at_its_top_Å": {"O–H, parting": 1.95, "H–N, forming": 1.02, "Si–O, forming": 2.2}, "desorption_barrier_of_the_by_product_eV": {"r²SCAN+rVV10": 0.41, "rev-vdW-DF2": 0.37, "optB88-vdW": 0.54, "HSE06-D3(BJ)": 0.41, "ωB97M-V": 0.45, "spread": "0.17 eV (41%)"}, "vibrations": "calculated", "log10_prefactor_per_second_at_250_C": 11.3}}}, "inhibitor_layers": {"TiN(100)": {"form": "a layer of SiC₄H₁₂N and C₂H₆N from SiMe₂(NMe₂)₂, held by Si–N and N–Ti bonds (SiMe₂(NMe₂)₂ → SiC₄H₁₂N* + C₂H₆N*)", "molecules_in_the_cell": 2, "molecules_per_nm2": 1.1, "height_Å": 4.0, "bonds_to_the_face_of_its_largest_fragment": {"Si–N": {"for_each_molecule": 1.0, "mean_Å": 1.73}, "N–Ti": {"for_each_molecule": 1.0, "mean_Å": 2.36}}, "share_of_the_face_hidden_from_above": 0.72, "widest_opening_from_above_Å": 2.9, "widest_opening_with_one_missing_Å": 9.0, "energy_of_adding_the_first_eV": {"r²SCAN+rVV10": -1.53, "rev-vdW-DF2": -1.19, "optB88-vdW": -1.41, "spread": "0.34 eV (22%)"}, "loss_by_heat": {"equation": "C₄H₁₂NSi* → CH₃* + C₃H₉NSi*", "doubts": ["Only the scission of one of each molecule's Si–C bonds was searched. Its other bonds may part far sooner.", "Some of these results are doubtful; see the notes after them."], "reaction_energy_eV": {"r²SCAN+rVV10": 1.44, "rev-vdW-DF2": 1.49, "optB88-vdW": 1.44, "spread": "0.05 eV (3%)"}, "vibrations": "calculated and estimated", "log10_rate_of_crossing_its_top_per_molecule_per_second": {"r²SCAN+rVV10": [-7.1, -3.3, -0.7], "rev-vdW-DF2": [-7.4, -3.5, -0.9], "optB88-vdW": [-7.6, -3.6, -1.0], "spread": [0.5, 0.3, 0.3]}, "notes_on_the_results": {"doubts": ["By r²SCAN+rVV10 at 250 °C its product mostly falls back, so its rate of crossing is an upper limit on its decomposing by this path.", "In C₄H₁₂NSi* → CH₃* + C₃H₉NSi* nothing was followed to the gas. Its products lie where the path ended, which may be far above their lowest places. So the molecule may decompose nearly as fast as it crosses that top."]}}, "loss_by_H₂": {"equation": "C₄H₁₂NSi* + H₂ → C₄H₁₃NSi + H*", "reaction_energy_with_the_by_product_in_the_gas_eV": {"r²SCAN+rVV10": 2.09, "rev-vdW-DF2": 1.86, "optB88-vdW": 2.05, "spread": "0.23 eV (11%)"}, "vibrations": "calculated", "log10_rate_per_molecule_per_second": {"r²SCAN+rVV10": [-24.6, -19.1, -15.4], "rev-vdW-DF2": [-23.7, -18.4, -14.8], "optB88-vdW": [-23.7, -18.4, -14.8], "spread": [0.9, 0.7, 0.6]}, "notes_on_the_results": {"doubts": ["Bonds other than its own changed too, and the energies include that."]}}}, "SiO₂": {"form": "a layer of SiC₄H₁₂N from SiMe₂(NMe₂)₂, held by Si–O bonds, in place of some of the face's H (SiMe₂(NMe₂)₂ + H* → SiC₄H₁₂N* + C₂H₇N)", "molecules_in_the_cell": 3, "molecules_per_nm2": 2.1, "height_Å": 3.8, "bonds_to_the_face": {"Si–O": {"for_each_molecule": 1.0, "mean_Å": 1.68}}, "share_of_the_face_hidden_from_above": 0.74, "widest_opening_from_above_Å": 4.0, "widest_opening_with_one_missing_Å": 6.1, "face's_protons_left_in_the_cell": {"O–H": 3}, "energy_of_adding_the_first_eV": {"r²SCAN+rVV10": -1.47, "rev-vdW-DF2": -1.4, "optB88-vdW": -1.56, "HSE06-D3(BJ)": -1.49, "ωB97M-V": -1.41, "spread": "0.16 eV (11%)"}, "loss_by_heat": {"equation": "C₄H₁₂NOSi* + H* → C₄H₁₃NOSi", "doubts": ["Some of these results are doubtful; see the notes after them."], "reaction_energy_with_the_by_product_in_the_gas_eV": {"r²SCAN+rVV10": 2.52, "rev-vdW-DF2": 2.26, "optB88-vdW": 2.59, "HSE06-D3(BJ)": 2.54, "ωB97M-V": 2.56, "spread": "0.33 eV (13%)"}, "vibrations": "calculated", "log10_rate_per_molecule_per_second": {"r²SCAN+rVV10": [-11.2, -6.6, -3.4], "rev-vdW-DF2": [-9.2, -4.9, -2.0], "optB88-vdW": [-10.5, -5.7, -2.6], "HSE06-D3(BJ)": [-10.9, -6.3, -3.2], "ωB97M-V": [-10.9, -6.3, -3.2], "spread": [2.0, 1.7, 1.4]}, "notes_on_the_results": {"doubts": ["Another proposed path, which might be lower, came to nothing in DFT.", "A path with a saddle 0.22 eV lower was passed over, for its poorer product or its other stages.", "The layer is crowded, in that its weakest molecule gains 0.5 eV less than a lone one in r²SCAN+rVV10. Any one molecule's loss can relieve that, so a fast loss may only thin the layer."]}}, "loss_by_H₂": {"equation": "C₄H₁₂NSi* + H₂ → C₄H₁₃NSi + H*", "doubts": ["Some of these results are doubtful; see the notes after them."], "reaction_energy_with_the_by_product_in_the_gas_eV": {"r²SCAN+rVV10": 1.38, "rev-vdW-DF2": 1.21, "optB88-vdW": 1.52, "HSE06-D3(BJ)": 1.34, "ωB97M-V": 1.49, "spread": "0.31 eV (22%)"}, "vibrations": "calculated", "log10_rate_per_molecule_per_second": {"r²SCAN+rVV10": [-27.7, -21.8, -17.7], "rev-vdW-DF2": [-26.4, -20.7, -16.8], "optB88-vdW": [-27.9, -21.9, -17.8], "HSE06-D3(BJ)": [-27.3, -21.4, -17.4], "ωB97M-V": [-30.0, -23.6, -19.2], "spread": [3.6, 2.9, 2.4]}, "notes_on_the_results": {"doubts": ["The layer is crowded, in that its weakest molecule gains 0.5 eV less than a lone one in r²SCAN+rVV10. Any one molecule's loss can relieve that, so a fast loss may only thin the layer."]}}}}, "precursor_on_a_full_layer": {"SiO₂": {"cell": "1.45 nm², with 152 atoms in the slab and its layer, 1×1 k-points and a cutoff of 540 eV", "whole_molecule": {"held_by": "no bond or hydrogen bond, going by distances", "shortest_distances_Å": {"its O to the face's O": 2.83}, "height_of_its_Mo_above_the_undisturbed_layer's_highest_heavy_atom_Å": 1.3, "bader_charge_of_the_bound_molecule_e": -0.03, "binding_energy_eV": {"r²SCAN+rVV10": -0.55, "rev-vdW-DF2": -0.45, "optB88-vdW": -0.76, "HSE06-D3(BJ)": -0.6, "ωB97M-V": -0.61, "spread": "0.31 eV (56%)"}, "vibrations": "estimated", "desorption": {"log10_prefactor_per_second_at_250_C": 16.4, "log10_rate_constant_per_second": {"r²SCAN+rVV10": [11.2, 12.2, 12.9], "rev-vdW-DF2": [12.3, "at once", "at once"], "optB88-vdW": [8.7, 11.2], "HSE06-D3(BJ)": [10.6, 11.8, 12.5], "ωB97M-V": [10.5, 11.7, 12.4]}}}, "fastest_reaction_by_r²SCAN+rVV10_at_250_C": {"equation": "Mo(CO)₆ → Mo(CO)₅* + CO", "sort": "loss of its CO to the gas", "lengths_at_its_top_Å": {"Mo–C, parting": 3.04, "Mo–O, forming": 2.98}, "reaction_energy_with_the_by_product_in_the_gas_eV": {"r²SCAN+rVV10": 0.92, "rev-vdW-DF2": 1.08, "optB88-vdW": 0.78, "HSE06-D3(BJ)": 0.94, "ωB97M-V": 0.65, "spread": "0.43 eV (47%)"}, "desorption_barrier_of_the_by_product_eV": {"r²SCAN+rVV10": 0.16, "rev-vdW-DF2": 0.1, "optB88-vdW": 0.18, "HSE06-D3(BJ)": 0.11, "ωB97M-V": 0.12, "spread": "0.08 eV (50%)"}, "vibrations": "calculated and estimated", "log10_prefactor_per_second_at_250_C": 12.5}, "other_reactions": [{"equation": "[C₄H₁₂NSi]* + Mo(CO)₆ → [C₄H₁₂NSi]Mo(CO)₅* + CO, where the inhibitor's group is in square brackets", "doubts": ["Its by-product was started where a simple model of dispersion holds it well, so it may bind more strongly elsewhere on the surface."], "r²SCAN+rVV10": {"reaction_energy_with_the_by_product_in_the_gas_eV": 0.32}}]}}, "precursor_on_a_layer_with_one_molecule_missing": {"TiN(100)": {"note": "These take the layer as given, though r²SCAN+rVV10 doesn't show it to stay at 350 °C.", "cell": "1.78 nm², with 187 atoms in the slab and its layer, 2×2 k-points and a cutoff of 540 eV", "not_searched": ["No further reaction was searched, since in the learned potential the precursor reacts freely with the face itself."], "whole_molecule": {"held_by": "bonding of its C to the face's Ti and bonding of its O to the face's Ti", "shortest_distances_Å": {"its O to the face's Ti": 2.12, "its C to the face's Ti": 2.11}, "height_of_its_Mo_above_the_undisturbed_layer's_highest_heavy_atom_Å": 0.6, "bader_charge_of_the_bound_molecule_e": -1.41, "binding_energy_eV": {"r²SCAN+rVV10": -1.81, "rev-vdW-DF2": -1.25, "optB88-vdW": -1.55, "spread": "0.56 eV (31%)"}, "vibrations": "estimated", "desorption": {"log10_prefactor_per_second_at_250_C": 18.7, "log10_rate_constant_per_second": {"r²SCAN+rVV10": [-1.8, 2.1, 4.8], "rev-vdW-DF2": [4.8, 7.5, 9.3], "optB88-vdW": [1.3, 4.6, 6.9], "spread": [6.6, 5.4, 4.5]}}}}, "SiO₂": {"cell": "1.45 nm², with 135 atoms in the slab and its layer, 1×1 k-points and a cutoff of 540 eV", "whole_molecule": {"held_by": "no bond or hydrogen bond, going by distances", "shortest_distances_Å": {"its O to the face's Si": 3.22}, "height_of_its_Mo_above_the_undisturbed_layer's_highest_heavy_atom_Å": -0.1, "bader_charge_of_the_bound_molecule_e": -0.02, "binding_energy_eV": {"r²SCAN+rVV10": -0.59, "rev-vdW-DF2": -0.5, "optB88-vdW": -0.81, "HSE06-D3(BJ)": -0.69, "ωB97M-V": -0.65, "spread": "0.31 eV (53%)"}, "vibrations": "estimated", "desorption": {"log10_prefactor_per_second_at_250_C": 16.4, "log10_rate_constant_per_second": {"r²SCAN+rVV10": [10.7, 11.8, 12.5], "rev-vdW-DF2": [11.8, 12.7, "at once"], "optB88-vdW": [8.1, 9.7, 10.8], "HSE06-D3(BJ)": [9.6, 10.9, 11.8], "ωB97M-V": [10.0, 11.2, 12.0], "spread": [3.7, 3.0, null]}}}, "fastest_reaction_by_r²SCAN+rVV10_at_250_C": {"equation": "Mo(CO)₆ → Mo(CO)₅* + CO", "sort": "loss of its CO to the gas", "lengths_at_its_top_Å": {"Mo–C, parting": 3.22, "Mo–O, forming": 3.1}, "reaction_energy_with_the_by_product_in_the_gas_eV": {"r²SCAN+rVV10": 0.86, "rev-vdW-DF2": 1.01, "optB88-vdW": 0.67, "HSE06-D3(BJ)": 0.81, "ωB97M-V": 0.65, "spread": "0.36 eV (42%)"}, "desorption_barrier_of_the_by_product_eV": {"r²SCAN+rVV10": 0.2, "rev-vdW-DF2": 0.17, "optB88-vdW": 0.25, "HSE06-D3(BJ)": 0.2, "ωB97M-V": 0.2, "spread": "0.08 eV (40%)"}, "vibrations": "calculated and from the clean face and estimated", "log10_prefactor_per_second_at_250_C": 12.8, "notes_on_the_results": {"doubts": ["The search met a form of the layer that lies 0.30 eV below the one that it was given, and its energies count from that."]}}, "other_reactions": [{"equation": "[C₄H₁₂NSi]* + Mo(CO)₆ → [C₄H₁₂NSi]Mo(CO)₅* + CO, where the inhibitor's group is in square brackets", "doubts": ["Some of these results are doubtful; see the notes after them."], "r²SCAN+rVV10": {"reaction_energy_with_the_by_product_in_the_gas_eV": 0.52}, "notes_on_the_results": {"doubts": ["Its saddle wasn't followed down to the reactants and the products.", "The search met a form of the layer that lies 0.30 eV below the one that it was given, and its energies count from that."]}}], "notes_on_the_results": {"doubts": ["The search met a form of the layer that lies 0.30 eV below the one that it was given, and its energies count from that."]}}}, "comparison": {"about": "These are calculated steps on ideal slabs, and no forecast of whether or where a film grows, even where the methods agree. A rule that we built on such steps called 22 of 50 published cases of selective deposition rightly (44%), where always saying “no selectivity” gets 25. What follows comes from the same states as the rates above. The precursor's uptake is how often an empty site gains it for at least a second. Where the bound molecule stays that long, every collision is assumed to count, less any that a calculated saddle before that state turns back. Otherwise it's the collisions times the chance of its likeliest reaction that leaves its central atom there. It has a range where a product can fall back or carry that atom off, or where the whole molecule, if it ignored its neighbours, would fill most sites but leaves within a second, as the further step that uses that state up takes a second or no time. Where r²SCAN+rVV10 has a by-product leave within that second, its calculated exit is the further step, and gives no range. By our own criterion the inhibitor stays where a lone molecule takes the layer's form within 100 s at 100 Pa, and then can't return to the gas within a second. A form that loses an H to a metal, or an acidic one to a bare metallic nitride's N or a metal's adsorbed O (whose hop to the metal is assumed), stays instead unless it's over 0.2 eV uphill in free energy, with that H adsorbed or gone as H₂ at 0.1 Pa, and always where we lack the H's energy. The layer is then taken to be complete, unless heat removes one of its molecules, or takes one over the top of a scission on a metal (other than a β hydrogen's), within a second, which may only thin it, and the precursor then has no rate. Nor has it where a form that wouldn't last crosses such a top, or loses one of two fragments other than H, sooner than it returns to the gas. Otherwise, where no form stays the surface is taken to be clean, though a few molecules may still break there, and where only another form does, whose layer wasn't calculated, the precursor has no rate. A layer is full by our own cut-off on what a further molecule gains, and a missing molecule's site is as it was before the inhibitor came. Further bonds, cross-links and reactions of a molecule's leftover ligands are left out, and only a few sorts of loss were searched. A form that has given off a by-product is assumed not to return, though on a hydroxylated oxide it might, by taking a neighbouring OH's proton.", "the_inhibitor's_fate": {"TiN(100)": {"note": "These leave out a possible way of decomposing, which wasn't searched.", "r²SCAN+rVV10": ["stays", "stays", "doesn't stay"], "rev-vdW-DF2": ["reacts too slowly to stay", "doesn't stay", "doesn't stay"], "optB88-vdW": ["stays", "stays", "doesn't stay"]}, "SiO₂": {"r²SCAN+rVV10": ["stays", "stays", "stays"], "rev-vdW-DF2": ["stays", "stays", "stays"], "optB88-vdW": ["stays", "stays", "stays"], "HSE06-D3(BJ)": ["stays", "stays", "stays"], "ωB97M-V": ["stays", "stays", "stays"]}}, "log10_of_the_precursor's_uptake_on_TiN(100)_over_that_on_SiO₂": {"without the inhibitor": {"r²SCAN+rVV10": [9.9, 8.8, 7.8], "rev-vdW-DF2": ["7.5 to 9.5", "3.9 to 7.8"], "optB88-vdW": [7.1, 6.4, "3.2 to 6.1"]}}, "at_250_C": {"the inhibitor": "By r²SCAN+rVV10, on TiN(100) the inhibitor stays, and on SiO₂ it stays. On TiN(100) the layer may decompose far sooner than calculated, by a scission that wasn't searched. On TiN(100) each of its molecules keeps a reactive group on its Si, whose further reactions are left out. On SiO₂ one more molecule would still lower the free energy, by up to 0.5 eV, so a real layer may be denser, and may block better. On SiO₂ each of its molecules keeps a reactive group on its Si, whose further reactions are left out. By rev-vdW-DF2, on TiN(100) it doesn't stay.", "without the inhibitor": "By r²SCAN+rVV10, on TiN(100) the precursor is taken up by reacting (Mo(CO)₆ → Mo(CO)₅* + CO* (one of its paths)), at about 10^4 s⁻¹. On TiN(100) part of that reaction's way has no calculated top, so the rate may be too high. On SiO₂ the precursor is taken up by reacting (Mo(CO)₆ → Mo(CO)₅* + CO), at about 10^-5 s⁻¹. Its calculated uptake is at least tenfold faster on TiN(100) by all 3 methods."}}, "run_times": {"about": "Measured hours of all the calculations that this pair draws on, most of which other records share. A card is a GPU.", "programs": ["dft", "dft", "PET-MAD-S 1.6.0", "dft-python", "simple-dftd3 1.7"], "r²SCAN+rVV10": {"core_hours": 2182.28}, "rev-vdW-DF2": {"core_hours": 167.4}, "optB88-vdW": {"core_hours": 188.16}, "HSE06-D3(BJ)": {"core_hours": 12.06, "card_hours": 0.15}, "ωB97M-V": {"core_hours": 31.62, "card_hours": 0.32}, "searches, and other runs": {"core_hours": 660.57, "card_hours": 0.24}}}